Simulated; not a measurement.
{"formula": "La2ZnN2", "space_group": "I4/mmm", "property": "electric field gradients and quadrupole couplings", "method": {"name": "r²SCAN", "program": "dft", "known_error": "In our tests on 74 crystals, 83 quadrupole couplings of various elements lay typically 10% from the measured ones, and within 25% four times in five, though small ones can be far off."}, "notes": ["The gradients are for atoms at rest. Vzz is the tensor's principal value of largest size. A coupling is the size of eQVzz/h, for the isotope's tabulated quadrupole moment Q (Stone, IAEA, INDC(NDS)-0833, 2021)."], "caution": "Some of these results are doubtful; see the notes after them.", "values": {"sites": {"La": {"Vzz_1e21_V_per_m2": 10.1, "asymmetry": 0.0, "isotope": "139La", "quadrupole_coupling_size_MHz": 50.1, "highest_NQR_line_MHz": 10.7}, "Zn": {"Vzz_1e21_V_per_m2": -8.98, "asymmetry": 0.0, "isotope": "67Zn", "quadrupole_coupling_size_MHz": 26.5, "highest_NQR_line_MHz": 7.94}, "N": {"Vzz_1e21_V_per_m2": 4.32, "asymmetry": 0.0, "Vzz_axis": "along c (towards a neighbouring Zn)", "isotope": "14N", "quadrupole_coupling_size_MHz": 2.14, "highest_NQR_line_MHz": 1.6}}}, "structure": {"cell": {"a": 3.773, "c": 12.681}, "sites": [["La", "4e", 0, 0, 0.349], ["Zn", "2a", 0, 0, 0], ["N", "4e", 0, 0, 0.1572]], "relaxed_in": "r²SCAN", "starting_structure": "a calculated one from the Alexandria database"}, "ground_state": {"method": "r²SCAN", "program": "dft", "energy_above_hull_meV_per_atom": 121, "magnetic_order": "none"}, "notes_on_the_results": {"notes": ["By Löwdin's projections, N's p orbital along the axis of Vzz holds 1.31 electrons, and the two across it 1.45 each on average. These counts move charge from anions to cations, so they compare only between sites with like neighbours, and to about 0.03 electron. In our tests an imbalance of under 0.2 electron followed the gradient poorly.", "At La and Zn, a coarser mesh of k-points may change the gradient by up to a quarter, or by 0.04 × 10²¹ V/m² where it is small."]}, "run_times": {"this_property": ["r²SCAN single point with electric field gradients, 2 runs (5 atoms): 19 s (2,304 k-points) and 26 s (4,608 k-points) on 4 vCPUs (AMD EPYC).", "r²SCAN single point (5 atoms, 972 k-points): 11 s on 4 vCPUs (Intel Xeon).", "Together these used 3.7 vCPU-minutes."]}}